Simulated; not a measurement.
{"formula": "ThTa2O7", "space_group": "C2/m", "property": "relaxed structure and formation energy", "method": {"name": "r²SCAN", "program": "our DFT code", "known_error": "On oxides and halides in our tests, it missed measured formation enthalpies by 0.07 eV per atom and volumes by 1% on average. Its competing phases and elements may have used one too. Put on one zero, their energies agreed within 0.13 meV per atom in nine of ten, but about one magnetic run in fifty ended in another state."}, "notes": ["A learned potential took the relaxation's first steps, and DFT finished it. No distortion of lower symmetry was looked for, except any that an order of spins or orbitals brings, so the crystal may be unstable against one.", "The values with spin–orbit coupling rest on a further run, with no atom moved. All the others leave it out. In our tests on ThN and ThTe, the coupling raised the formation energy by 0.01 eV per atom in our DFT code, but by 0.06 and 0.03 in VASP.", "The hull is built from a list of measured and predicted phases of these elements, in the same method. Most of those were relaxed by a learned potential and then loosely by DFT, which in a few left the potential's cell as it was.", "In our tests the cohesive energies of 22 transition metals missed by 0.4 eV per atom on average, and a compound carries its elements' errors in proportion.", "In our tests the cohesive energies of Th to Cm missed by up to 1 eV per atom.", "A label such as Ta1 counts that element's sites, in the structure's order.", "The formation energy is relative to fcc Th, bcc Ta and O₂ molecules.", "Our list of phases has no other structure of this formula, so none was compared.", "Thorium has no stable isotope, so this crystal is radioactive.", "In a wide-gap oxide of Ti, V, Nb, Ta, Mo or W, the gap in r²SCAN is typically 0 to 15% below the measured edge of absorption, by our tests."], "values": {"formation_energy_eV_per_atom": -3.439, "energy_above_hull_meV_per_atom": 0, "cohesive_energy_eV_per_atom": 7.61, "band_gap_eV": 3.22, "gap_is_direct": true, "least_direct_gap_eV": 3.22, "density_g_per_cm3": 9.37, "volume_Å3_per_atom": 12.5, "magnetic_order": "none", "formation_energy_with_spin_orbit_eV_per_atom": -3.435, "band_gap_with_spin_orbit_eV": 3.21, "least_direct_gap_with_spin_orbit_eV": 3.21, "dimensions_of_bonding": 3, "is_polar": false, "nearest_neighbours_Å": {"Ta–O": 1.91, "Th–O": 2.39}, "neighbours": {"Th": "10 O at 2.39 to 2.82 Å", "Ta1": "6 O at 1.91 to 2.10 Å", "Ta2": "7 O at 1.96 to 2.19 Å [TaO₇ pentagonal bipyramid]", "O1 and O2": "2 Ta at 1.96 to 1.98 Å (158 to 164° apart) and 1 Th at 2.67 Å", "O3": "1 Ta at 1.93 Å and 2 Th at 2.39 Å", "O4": "1 Ta at 2.11 Å and 3 Th (1 at 2.39 and 2 at 2.42 Å)", "O5": "2 Ta at 1.91 and 2.19 Å (109° apart) and 1 Th at 2.42 Å", "O6": "2 Ta at 2.01 and 2.06 Å (108° apart) and 2 Th at 2.82 Å", "O7": "3 Ta (1 at 2.00, 1 at 2.03 and 1 at 2.10 Å)"}, "shortest_distances_of_other_pairs_Å": {"Ta–Ta": 3.3, "Th–Ta": 3.52, "Th–Th": 3.89}, "lowest_mixture_of_other_formulas": [{"formula": "Ta2O5", "space_group": "C2/c", "share_of_atoms": 0.7, "formation_energy_eV_per_atom": -3.09, "structure_is_by_analogy": true}, {"formula": "ThO2", "space_group": "Fm-3m", "share_of_atoms": 0.3, "formation_energy_eV_per_atom": -4.194, "structure_is_from": "the Materials Project"}], "energy_above_that_mixture_meV_per_atom": -18}, "structure": {"cell": {"a": 15.49, "b": 3.887, "c": 8.354, "beta": 96.01}, "sites": [["Th", "4i", 0.1877, 0, 0.1671], ["Ta", "4i", 0.3918, 0, 0.5198], ["Ta", "4i", 0.4289, 0, 0.1334], ["O", "4i", 0.0855, 0, 0.8891], ["O", "4i", 0.1069, 0, 0.4347], ["O", "4i", 0.3032, 0, 0.6651], ["O", "4i", 0.3051, 0, 0.0027], ["O", "4i", 0.3326, 0, 0.3073], ["O", "4i", 0.4435, 0, 0.8916], ["O", "4i", 0.4875, 0, 0.3587]], "relaxed_in": "r²SCAN", "before_relaxation": {"source": "a calculated one from the Materials Project", "space_group": "C2/m", "cell": {"a": 15.479, "b": 3.891, "c": 8.368, "beta": 96}, "sites": [["Th", "4i", 0.1876, 0, 0.1668], ["Ta", "4i", 0.3916, 0, 0.5199], ["Ta", "4i", 0.4287, 0, 0.1336], ["O", "4i", 0.0854, 0, 0.8891], ["O", "4i", 0.1071, 0, 0.4345], ["O", "4i", 0.303, 0, 0.6659], ["O", "4i", 0.3049, 0, 0.0029], ["O", "4i", 0.3322, 0, 0.3071], ["O", "4i", 0.4433, 0, 0.8915], ["O", "4i", 0.4875, 0, 0.3589]]}}, "notes_on_the_results": {"notes": ["Through its 10 O, Th shares faces with 2 Th and 2 Ta, edges with 2 Th and 3 Ta, and corners with 3 Ta. Through its 6 O, Ta1 shares edges with 2 Th and 2 Ta, and corners with 1 Th and 3 Ta (Ta–O–Ta 141 to 158°). Through its 7 O, Ta2 shares faces with 2 Th, edges with 1 Th and 2 Ta, and corners with 2 Th and 3 Ta.", "The relaxed crystal is itself among the listed phases, one from the Materials Project, and the Materials Project or the COD lists a sample in its space group.", "No moments survive from a start with parallel spins.", "The band gap is direct, at the zone-boundary point k = (1, 0, 0). Here k is in the reciprocal axes of the conventional cell."]}, "run_times": {"relaxation_and_ground_state": ["Our DFT code, r²SCAN single point, 2 runs (20 atoms): 6 s (24 k-points) and 10 s (48 k-points, spin-polarised) on 4 vCPUs.", "Our DFT code, r²SCAN single point (20 atoms, 160 k-points): 11 s on 16 vCPUs (Intel Xeon).", "Our DFT code, r²SCAN relaxation (20 atoms, 48 k-points, 8 steps): 26 s on 4 vCPUs (Intel Xeon Platinum 8488C).", "Our DFT code, r²SCAN single point with band energies, 2 runs (20 atoms, 48 k-points): 11 s (bands at 5 k-points) and 24 s (bands at 88 k-points) on 4 vCPUs (Intel Xeon Platinum 8488C).", "Our DFT code, r²SCAN+SOC single point with band energies (20 atoms, 24 k-points, bands at 9 k-points): 59 s on 4 vCPUs (Intel Xeon Platinum 8259CL).", "Together these used 12 vCPU-minutes."]}}